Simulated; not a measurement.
{"formula": "WO2", "space_group": "P4_2/mnm", "property": "orbital make-up of the electronic states", "method": {"name": "r²SCAN+U (U = 3 eV on W), with Löwdin's projections of the states", "program": "our DFT code", "known_error": "In our tests on eleven compounds of Cr to Ni, VASP's U, which acts on other orbitals than our DFT code's, gave the d states 1 to 9 points more of the valence edge, in one made the lowest empty state another band's, and moved the d states' centre up by up to 0.4 eV and the anion's p down by up to 0.6 in the five where those were compared, while another choice of orbitals often changes a share by 10 to 60% of itself."}, "notes": ["Our DFT code projects the states on free atoms' orbitals, made orthogonal by Löwdin's method, and our own script averages over energy, so counts and shares are approximate.", "A shell's centre is the mean energy of the middle 80% of its filled states, over all its element's atoms, and its marks are the means around their 10% and 90% points. Its count includes its share of the bonds, so a formally empty shell has one too.", "What a shell has below the lowest energy that is counted, as in the 2s bands of N, O and F, is left out, so its count can be short.", "Energies are from the Fermi level, and states are counted down to −12 eV. A shell may have gaps between its marks, so its centre is a mean and needn't be a level. Weight in a distant band can pull a mark far out, and the centre too.", "The U lowers the filled states of the shell that it acts on and raises the empty ones, so these figures depend on its size.", "Densities of states are of both spins, and are converged to about 5%, except beside narrow peaks and in dips. Those at the Fermi level are averaged over about 0.1 eV, so beside a steep edge they take in its tail.", "The rest of the states lies in shells that aren't named, such as most elements' outer s, or in no orbital, as between the atoms. Most metals' empty p shells aren't projected on, so their neighbours' counts and shares take in part of that weight.", "These states are calculated without spin–orbit coupling, which would split W 5d.", "The remaining notes are on the crystal's structure and ground state.", "The magnetic orders were compared without spin–orbit coupling, which is strong on W, and can change which is lowest.", "r²SCAN+U can choose the wrong magnetic order, or give one to a crystal that really has none."], "caution": "The crystal's structure or ground state is in some doubt; see the notes after the results.", "values": {"filled_shells": {"W 5d": {"electrons_per_atom": 3.6, "centre_eV": -4.53, "lower_mark_eV": -8.2, "upper_mark_eV": -1.0}, "O 2p": {"electrons_per_atom": 5.0, "centre_eV": -5.62, "lower_mark_eV": -7.9, "upper_mark_eV": -3.4}}, "states_at_the_fermi_level_per_eV_per_atom": 0.051, "mean_states_per_eV_per_atom_in_ranges_from_the_fermi_level": {"−1.5 to 0 eV": 0.22, "−0.3 to 0 eV": 0.054, "0 to 0.3 eV": 0.049, "0 to 1.5 eV": 0.15}, "shares_at_the_fermi_level_percent": {"W 5d": 73, "O 2p": 25, "the rest": 2}, "states_at_the_fermi_level_per_eV_per_atom_of_its_element": {"W 5d": 0.11, "O 2p": 0.019}}, "structure": {"cell": {"a": 4.649, "c": 3.243}, "sites": [["W", "2a", 0, 0, 0], ["O", "4f", 0.3038, 0.3038, 0]], "relaxed_in": "r²SCAN+U (U = 3 eV on W)", "starting_structure": "a calculated one from the Materials Project"}, "ground_state": {"method": "r²SCAN+U", "program": "our DFT code", "energy_above_hull_meV_per_atom": 0, "magnetic_order": "ferromagnetic"}, "notes_on_the_results": {"notes": ["Within 1.5 eV of the Fermi level the density of states, per eV and atom and averaged over about 0.1 eV, is highest (0.45) at the lower end of that range. Within 1.5 eV of the Fermi level it is lowest (0.049) at +0.15 eV.", "The remaining notes are on the crystal's structure and ground state.", "Two compounds that might be among its lowest competing phases, W₈O₂₁ (from the Materials Project, space group Pbam, with 116 atoms in its primitive cell) and W₂₅O₇₃ (from the Materials Project, space group P2/c, with 196 atoms in its primitive cell), went uncalculated, so the energy above the hull may be too low.", "The lowest calculated mixture of competing phases rests on the fitted energy of W, with which that metal's compounds are usually off by 0.1 eV for each of its atoms, and seldom by over 0.3. Alloys and other metal-rich compounds of W are left out in r²SCAN+U, and one of them might lower the mixture.", "The electrons with a U may settle in several states, and this is the lowest that a search found in this cell.", "The crystal comes out as a metal with its U, which suits insulators: a U favours moments, and an order of charges or orbitals that would open a gap can be missed.", "A U works against bonds between atoms of Mo or W, and favours moments in their place: in our tests with r²SCAN, it removed the pairs of MoO₂'s measured structure, and took the real La₂Mo₂O₇ from 9 to 67 meV per atom above the hull. Here such atoms have moments and lie near enough to bond, so those moments, the structure and any gap may be false, and the crystal may seem more stable than it is."]}, "run_times": {"this_property": ["Our DFT code, r²SCAN+U single point with density of states (6 atoms, 704 k-points, 3,920-point k-mesh for the density of states, spin-polarised): 24 s on 16 vCPUs (AMD EPYC)."]}}